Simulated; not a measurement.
{"formula": "Sc2Co3Sn", "space_group": "P6_3/mmc", "property": "optical response and colour of a metal", "method": {"name": "r²SCAN", "program": "dft", "known_error": "In our tests on 21 metals, its reflectance near 633 nm missed the measured one by 4 percentage points in the median, but by 19 to 28 in copper, TiN and AuAl₂, and in an earlier test by 38 in VN."}, "notes": ["The spectrum is that of independent particles, without local fields or spin–orbit coupling. The free electrons' damping isn't calculated, but taken as 0.1 eV. The transitions between bands are smeared by 0.1 eV, and their lifetimes, which would smooth peaks and dips, are left out.", "A reflectance is a flat surface's at normal incidence, and the colour is that of its mirror reflection in daylight. They and ε are means over polarisations. The film is free-standing and has that mean ε, and the sunlight is AM1.5G. The sphere is far smaller than the wavelength, and a value for a range is a mean over photon energy.", "These are the figures of the magnetic order that is given, and can change much with that order. The plasma energy and colour can be far off if the moments are false.", "The lowest plasmon is taken as the first energy at which ε₁ rises through zero with an ε₂ under 2, or under 5 if that zero is sharp. The strongest peak of energy loss can lie far higher. Over 8 eV ε₁ often grazes zero, so the plasmon can be many eV wide, and another zero could have counted. Its energy hasn't been tested against measurement.", "The remaining notes are on the crystal's structure and ground state.", "r²SCAN puts the magnetic metals Cr, Fe and Co too low in energy beside many of their compounds, so one that has been made can seem unstable, most of all where that element is among its competing phases.", "r²SCAN can give a metal moments that are too large, or that the real one lacks, and can choose the wrong order."], "values": {"unscreened_plasma_energy_of_free_electrons_eV": 2.7, "least_unscreened_plasma_energy_over_polarisations_eV": 2.21, "polarisation_of_plasmon_and_onset": "along c", "lowest_plasmon_eV": 15.44, "interband_onset_eV": null, "reflectance_percent": {"450 nm": 53, "550 nm": 53, "633 nm": 59, "650 nm": 58}, "permittivity_at_633_nm": {"ε1": -2.8, "ε2": 23}, "interband_ε2": {"0.5 eV": 46, "0.75 eV": 43, "1 eV": 44, "1.25 eV": 35, "1.5 eV": 27, "2 eV": 22, "3 eV": 12, "5 eV": 7.8}, "plasmonic_quality_−ε1/ε2_at_633_nm": 0.12, "colour_CIELAB": {"L*": 79, "a*": 3, "b*": 1, "C*": 3}, "sunlight_absorbed_by_an_opaque_piece_percent": 42, "daylight_through_a_10_nm_film_percent": 24, "width_of_hyperbolic_range_eV": 0.0, "absorption_of_a_small_sphere_in_water_um2_per_um3": {"400 to 700 nm": 16, "700 to 1350 nm": 4.2}, "mean_interband_ε2_from_800_to_2500_nm": 39}, "structure": {"cell": {"a": 5.09, "c": 8.49}, "sites": [["Sc", "4f", "1/3", "2/3", 0.0741], ["Co", "6h", 0.8207, 0.6414, 0.25], ["Sn", "2a", 0, 0, 0]], "relaxed_in": "r²SCAN", "starting_structure": "a guess, made by putting other elements into another crystal's structure, and relaxing or resizing it with learned potentials"}, "ground_state": {"method": "r²SCAN", "program": "dft", "energy_above_hull_meV_per_atom": 41, "magnetic_order": "ferromagnetic"}, "notes_on_the_results": {"notes": ["The free electrons' plasma energy is 2.70 eV (2.2 across c and 3.5 along c). The plasmon is given for light polarised along c, where the crystal conducts best. That polarisation's ε₁ first rises through zero at 0.55 eV, but with an ε₂ of 46 that is too damped to count as a plasmon. The lowest zero that is sharp, or has little loss, is the plasmon at 15.44 eV.", "For light polarised along c, the ε₂ of the transitions between bands is already over 1 at 0.3 eV, the lowest energy that is looked at, so no onset is given. A clear window, in which it stays under 1 just above the plasmon, is looked for only where the plasmon lies under 5 eV.", "The absorption of a small sphere of it in water has no strong, clear peak between 0.5 and 5 eV, but rises to 64 μm² per μm³ by 5 eV. The sphere's plasmon needs ε₁ near −3.5 and a small ε₂.", "From 0.93 eV to 1.91 eV, ε₁ is negative for one polarisation and positive for another, and that is the widest of several such stretches. But to count as hyperbolic it has to be larger in size than ε₂ in both, and no such range is 0.05 eV wide. Within that stretch it comes nearest at 1.16 eV, where ε is 13 + 33i across c and −18 + 47i along c."]}, "run_times": {"this_property": ["r²SCAN single point with independent-particle optics (12 atoms, 600 k-points, 200 bands, k·p interpolation between the k-points, spin-polarised): 1.8 min on 16 vCPUs (AMD EPYC)."]}}